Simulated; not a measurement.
{"formula": "LiDySe2", "space_group": "R-3m", "property": "phonon spectrum", "method": {"name": "harmonic phonons by finite displacements in r²SCAN", "program": "Our DFT code for the forces and phonopy 4.13 for the interpolation, with our own scripts for the force constants and sums", "known_error": "In our tests of r²SCAN on insulators without moments, the highest optical frequency at Γ, without any longitudinal shift, was typically 1.3% from the measured one (91 crystals) and the entropy at 298 K 1.2% (62), with nine in ten within about 6 and 4%, but one soft polar mode was 30% too low."}, "notes": ["The force constants are from frozen waves at 8 distinct wavevectors, on a superlattice that is at least 16 Å across.", "The LO–TO splitting is from Born charges and ε∞ found by perturbation theory in our DFT code with r²SCAN.", "The optical frequencies at Γ are without the shift of the longitudinal modes.", "The sums over the modes are given whether or not the crystal survives to each temperature, and leave out anharmonicity and thermal expansion.", "The sums also lack the part of the 4f electrons that are held in the core.", "An instability between the calculated wavevectors could be missed, as could a weak one to a uniform strain.", "The Debye temperature is that of a Debye spectrum with the same mean frequency, and can lie far from the usual one, which rests on the sound waves.", "The dispersion's lines are in the reciprocal axes of the conventional cell, and run from Γ up to the wave that doubles the primitive cell. A point with * is interpolated, which is least sure for the lowest branches, and can make a real mode imaginary. At ζ = 0 the longitudinal modes have their shift for that direction.", "Wavevectors q are in the reciprocal axes of the conventional cell.", "Our tests of these vibrations against measurement had no crystal with a partly filled 4f shell in the core.", "The remaining notes are on the crystal's structure and ground state.", "Dy is calculated as trivalent, with its 4f electrons held in the core, so their moment and levels are left out. Its PAW file is pslibrary's, regenerated with an added f projector that was set by agreement with VASP.", "The gap in r²SCAN is typically 20 to 30% too narrow, by our tests."], "caution": "The crystal's structure or ground state is in some doubt; see the notes after the results.", "structure": {"cell": {"a": 4.054, "c": 19.463}, "sites": [["Li", "3a", 0, 0, 0], ["Dy", "3b", 0, 0, 0.5], ["Se", "6c", 0, 0, 0.2504]], "relaxed_in": "r²SCAN", "starting_structure": "a calculated one from the Materials Project"}, "values": {"has_imaginary_modes": false, "highest_frequency_cm-1": 315, "optical_frequencies_at_gamma_cm-1": [118, 118, 131, 131, 145, 150, 150, 172, 249], "highest_longitudinal_frequency_at_gamma_cm-1": 314, "frequencies_at_zone_boundary_cm-1": {"q = (0, 0, 3/2)": [30, 30, 61, 113, 113, 126, 126, 155, 158, 158, 209, 315], "q = (0, 1/2, 1)": [57, 72, 101, 130, 131, 131, 145, 153, 161, 172, 174, 244], "q = (1/2, 0, 1/2)": [66, 71, 111, 129, 132, 143, 153, 156, 167, 171, 173, 217]}, "dispersion_cm-1": {"(ζ, 0, 0)": {"ζ = 0": [0, 0, 0, 118, 123, 131, 131, 145, 150, 172, 249, 255], "ζ = 3/8*": [61, 66, 103, 126, 132, 137, 154, 156, 159, 162, 188, 236], "ζ = 3/4": [49, 55, 83, 123, 132, 140, 146, 151, 152, 161, 203, 225], "ζ = 9/8*": [36, 47, 56, 114, 125, 129, 136, 152, 153, 161, 213, 283], "ζ = 3/2": [57, 72, 101, 130, 131, 131, 145, 153, 161, 172, 174, 244]}, "(ζ, ζ, 0)": {"ζ = 0": [0, 0, 0, 118, 123, 131, 131, 145, 150, 172, 249, 255], "ζ = 1/6*": [49, 63, 88, 124, 134, 143, 146, 147, 157, 164, 204, 238], "ζ = 1/4": [63, 86, 101, 128, 142, 150, 152, 156, 161, 161, 182, 215], "ζ = 1/3*": [62, 100, 100, 134, 138, 146, 154, 156, 168, 175, 191, 192], "ζ = 1/2": [57, 72, 101, 130, 131, 131, 145, 153, 161, 172, 174, 244]}, "(0, 0, ζ)": {"ζ = 0": [0, 0, 0, 118, 118, 131, 131, 150, 150, 172, 204, 314], "ζ = 3/8*": [11, 11, 23, 116, 116, 131, 131, 152, 152, 169, 205, 314], "ζ = 3/4*": [21, 21, 43, 114, 114, 130, 130, 155, 155, 163, 207, 314], "ζ = 9/8*": [28, 28, 56, 113, 113, 128, 128, 157, 157, 157, 208, 315], "ζ = 3/2": [30, 30, 61, 113, 113, 126, 126, 155, 158, 158, 209, 315]}}, "density_of_states": {"bin_width_cm-1": 20, "percent_of_modes": [0, 1, 8, 7, 5, 5, 19, 27, 12, 4, 5, 3, 2, 0, 0, 0]}, "mean_frequency_cm-1": 138, "mean_frequency_by_element_cm-1": {"Li": 179, "Dy": 103, "Se": 136}, "debye_temperature_of_the_mean_frequency_K": 266, "widest_gap_cm-1": 0, "zero_point_energy_meV_per_atom": 25.7, "vibrational_free_energy_meV_per_atom": {"50 K": 25, "100 K": 20, "200 K": -2, "298 K": -36, "600 K": -183, "1000 K": -438}, "vibrational_entropy_J_per_K_mol_atoms": {"50 K": 4.4, "100 K": 13.8, "200 K": 28.2, "298 K": 37.6, "600 K": 54.6, "1000 K": 67.3}, "isochoric_heat_capacity_J_per_K_mol_atoms": {"50 K": 8.8, "100 K": 17.9, "200 K": 22.8, "298 K": 23.9, "600 K": 24.7, "1000 K": 24.9}, "isochoric_specific_heat_at_298_K_J_per_g_K": 0.292, "mean_on_site_force_constant_N_per_m": {"Li": 14, "Dy": 126, "Se": 92}, "rms_displacement_along_one_axis_at_298_K_Å": {"Li": 0.202, "Dy": 0.094, "Se": 0.094}, "rms_displacement_along_one_axis_at_0_K_Å": {"Li": 0.12, "Dy": 0.036, "Se": 0.043}, "rms_displacement_by_axis_at_298_K_Å": {"Li": {"c": 0.187, "perpendicular to c": 0.208}, "Dy": {"c": 0.109, "perpendicular to c": 0.086}, "Se": {"c": 0.096, "perpendicular to c": 0.093}}}, "ground_state": {"method": "r²SCAN", "program": "our DFT code", "energy_above_hull_meV_per_atom": 0, "magnetic_order_without_4f_moments": "none"}, "notes_on_the_results": {"notes": ["The zone's boundary is listed only where a wave doubles the cell. The softest mode there has 57% of its kinetic energy on Dy and 43% on Se, and moves the atoms mostly perpendicular to c. Dy moves furthest.", "The spectrum has no gap wider than 6 cm⁻¹.", "The remaining notes are on the crystal's structure and ground state.", "Learned potentials relaxed some other structures of this formula and put them higher, and DFT didn't calculate them, so one may still be lower."]}, "run_times": {"this_property": ["Our DFT code, r²SCAN single point, 19 runs: from 10 s (4 atoms, 256 k-points) to 47 s (8 atoms, 128 k-points) on 4 vCPUs, summing to 9.6 min.", "Our DFT code, r²SCAN single point, 15 runs (16 atoms, 64 k-points): 15 to 27 s each on 16 vCPUs (AMD EPYC), summing to 4.8 min.", "Our DFT code, r²SCAN DFPT permittivity and Born charges with their ground state (4 atoms, 108 k-points, 864-point k-mesh for the field's response in a reduced basis, 1,176-point k-mesh for the sum of the electric susceptibility): 3.4 min on 4 vCPUs (AMD EPYC).", "phonopy, phonon spectrum and thermal properties from given force constants (4 atoms): 1 s on 4 vCPUs (Intel Xeon).", "phonopy, phonon density of states from given force constants (4 atoms): 1 s on 4 vCPUs (Intel Xeon).", "phonopy, phonon dispersion from given force constants (4 atoms): 1 s on 4 vCPUs (Intel Xeon).", "Together these used 2.2 vCPU-hours."]}}